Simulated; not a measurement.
{"formula": "LiP", "space_group": "P2_1/c", "property": "Bader charges", "method": {"name": "r²SCAN, with Bader's analysis of the density", "program": "our DFT code", "known_error": "In our tests on over 100 crystals, our DFT code's and VASP's mean charges of an element differed by 0.01 e in the median, and by about 0.3 e at most, in perchlorates, where our DFT code's match a calculation with all the electrons."}, "notes": ["Sites are numbered by element in the order of the structure's list, and are given only where an element's atoms differ by 0.05 e or more.", "A Bader charge is not an oxidation state: in a salt it's usually smaller, and in an alloy it also counts how the atoms share the space.", "Our own script averages the atoms' charges, and gives any maximum of the density on a bond between two like atoms of a non-metal or metalloid to those atoms.", "The remaining notes are on the crystal's structure and ground state.", "The gap in r²SCAN is typically 20 to 30% too narrow, by our tests."], "structure": {"cell": {"a": 5.602, "b": 4.948, "c": 10.236, "beta": 117.98}, "sites": [["Li", "4e", 0.2159, 0.1132, 0.329], ["Li", "4e", 0.2266, 0.6587, 0.5308], ["P", "4e", 0.3059, 0.157, 0.6127], ["P", "4e", 0.3167, 0.6057, 0.2923]], "relaxed_in": "r²SCAN", "starting_structure": "a measured one from the Crystallography Open Database"}, "values": {"mean_charges_e": {"Li": 0.88, "P": -0.88}, "charges_of_unlike_sites_e": {"P1": -0.86, "P2": -0.91}, "mean_basin_volumes_Å3": {"Li": 3.7, "P": 27.6}}, "ground_state": {"method": "r²SCAN", "program": "our DFT code", "energy_above_hull_meV_per_atom": 0, "magnetic_order": "none"}, "run_times": {"this_property": ["Our DFT code, r²SCAN single point with Bader charges (16 atoms, 150 k-points): 6 s on 16 vCPUs (AMD EPYC)."]}}